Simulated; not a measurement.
{"material": "amorphous Si₅₆Al₃₇Zr₇ oxynitride with 6% N", "nominal_atomic_percent": {"Al": 13.4, "N": 3.83, "O": 59.97, "Si": 20.27, "Zr": 2.53}, "how_its_cells_were_made": "The learned potential PET-MAD-S 1.6 cooled 6 melts of about 100 atoms (starting temperature 3700 to 4300 K) at 82 to 95 K/ps, with its pressure corrected to DFT's, to 45% of their starting temperature, and then to 300 K in a few ps. VASP, in r²SCAN+rVV10 without spin, then relaxed each glass's atoms and volume at 0 K. Springs kept the hot anions from pairing. So fast a quench leaves more disorder than a real glass has, and the composition may really crystallise or unmix.", "cell": "Number 5 of 6. One cell's values scatter about the glass's.", "atoms_in_the_cell": {"Al": 13, "N": 3, "O": 61, "Si": 20, "Zr": 3}, "structure": {"method": "A learned potential's quench, last relaxed in r²SCAN+rVV10 by our DFT code.", "cubic_cell_side_angstrom": 11.117, "positions_angstrom": {"Al": [[3.14, 7.99, 0.07], [10.61, 0.54, 7.26], [4.56, 9.02, 2.16], [6.64, 8.41, 8.16], [5.67, 2.37, 6.07], [8.8, 5.34, 3.83], [1.74, 1.21, 0.86], [3.36, 5.9, 2.37], [4.84, 10.59, 7.04], [1.23, 5.24, 4.26], [2.81, 9.83, 4.76], [6.52, 5.08, 2.14], [10.57, 5.06, 8.67]], "N": [[4.75, 11.03, 8.85], [4.28, 9.95, 3.71], [5.44, 2.51, 7.94]], "O": [[1.43, 7.93, 11.07], [0.52, 6.22, 9.25], [8.54, 8.34, 1.01], [3.24, 9.93, 6.61], [4.18, 4.99, 7.64], [4.04, 9.56, 0.26], [9.47, 3.48, 4.62], [7.98, 7.81, 7.1], [9.28, 10.65, 6.72], [0.97, 10.93, 7.71], [5.04, 0.68, 5.62], [8.57, 8.56, 3.6], [6.24, 8.61, 2.21], [3.02, 5.3, 4.12], [4.15, 6.95, 10.26], [1.34, 0.04, 2.03], [8.46, 6.14, 5.27], [5.72, 1.62, 10.69], [10.39, 3.62, 9.52], [10.74, 1.97, 6.34], [1.53, 5.84, 2.43], [5.36, 4.51, 9.91], [5.09, 5.48, 3.09], [8.74, 1.85, 10.83], [0.32, 1.79, 0.05], [2.96, 0.72, 10.79], [6.97, 10.5, 4.5], [1.0, 3.67, 4.85], [5.2, 7.51, 7.88], [7.82, 6.36, 2.61], [5.7, 0.89, 2.76], [10.41, 5.45, 3.17], [7.31, 0.76, 8.79], [6.03, 3.41, 1.44], [3.57, 7.59, 1.81], [4.97, 6.3, 5.55], [1.54, 11.01, 4.67], [7.24, 2.22, 5.35], [9.98, 1.05, 8.97], [1.2, 8.36, 7.21], [2.68, 2.55, 1.5], [9.32, 5.52, 7.68], [8.72, 10.39, 10.58], [7.48, 4.18, 3.46], [3.81, 5.01, 0.83], [11.02, 1.67, 3.65], [3.31, 3.17, 9.54], [10.05, 8.18, 10.02], [1.99, 8.31, 4.67], [10.39, 10.36, 3.39], [8.28, 1.84, 2.81], [6.76, 5.49, 7.27], [10.68, 6.22, 0.56], [6.41, 9.75, 7.01], [2.64, 9.55, 9.2], [10.98, 7.92, 2.55], [0.71, 6.24, 5.59], [4.89, 3.63, 5.16], [10.51, 8.47, 5.2], [7.34, 8.41, 9.71], [6.25, 6.02, 0.67]], "Si": [[10.21, 8.8, 3.62], [5.76, 1.25, 9.07], [10.3, 2.23, 10.22], [0.86, 7.81, 5.7], [0.04, 6.38, 2.07], [8.57, 0.6, 9.72], [4.55, 5.06, 4.59], [5.25, 6.11, 7.13], [4.95, 5.75, 10.92], [0.16, 7.19, 10.47], [0.59, 0.23, 3.42], [8.17, 6.18, 6.82], [5.5, 11.05, 4.1], [8.64, 8.75, 10.57], [1.97, 9.7, 7.71], [8.06, 2.78, 4.12], [4.53, 3.78, 8.65], [10.91, 2.66, 4.92], [3.63, 10.56, 10.06], [7.68, 7.96, 2.3]], "Zr": [[6.91, 1.69, 1.43], [4.05, 2.96, 0.28], [8.11, 9.51, 5.75]]}}, "density": {"method": "The volume that VASP's r²SCAN+rVV10 gave after the learned potential's quench.", "known_error": "It was 4% from the measured density (root mean square) in 45 oxide glasses and dense films.", "g_per_cm3": 2.66}, "thermal_conductivity": {"method": "Calculated by the harmonic theory of Allen and Feldman, in r²SCAN+rVV10 without spin, by our plane-wave PAW DFT code. That relaxed the cell's atoms again at its volume, to 0.003 eV/Å, and found its force constants by perturbation theory, at 500 eV and Γ. They were interpolated to 4×4×4 wavevectors, with the long-ranged forces of the Born charges. A mode's diffusivity sums its couplings to the others by the heat flux, and we gave that sum's delta function a Gaussian's standard deviation of 1.5 meV, which is four spacings of the lower half of the modes. The modes have Bose–Einstein statistics, and the structure is frozen at every temperature. Anharmonicity, the long free paths of sound waves, any electrons' heat and a film's interfaces are left out.", "known_error": "It usually reads low, and it failed its check on films. For about 55 bulk oxide glasses at room temperature, it gave a median 0.8 of the measured value, and 0.65 to 1.1 for eight in ten. About a quarter of those were measured as diffusivities, which we multiplied by our own heat capacities. For 19 oxide and nitride films the median was 0.8 too, but that range was 0.5 to 1.6, and it predicted the changes between one laboratory's films no better than assuming none. In–Zn and In–Ga–Zn oxides read 0.45 to 0.75, and no oxide of Hf or Zr could be checked. Other temperatures are nearly unchecked, and the cold values can be much lower still, as Si₃N₄'s was at 100 K.", "at_300_k_w_per_m_k": 0.911, "along_x_y_and_z_at_300_k_w_per_m_k": [0.909, 0.912, 0.911], "by_temperature_w_per_m_k": {"100 K": 0.432, "150 K": 0.616, "200 K": 0.746, "250 K": 0.841, "300 K": 0.911, "400 K": 1.01, "500 K": 1.06, "600 K": 1.1}}, "dielectric_response": {"method": "Perturbation theory in r²SCAN+rVV10 by our DFT code, on a shifted 2×2×2 mesh, with the ions' part from the harmonic modes at Γ. One soft mode can dominate that part in a cell.", "known_error": "These weren't themselves checked against measurements. In 356 oxide cells both constants were a median 2% above those of a method in VASP, whose static constant erred by about 25% against measured oxides. That one was 1.6 to 1.8 times too high for five of nine films with much La or Zr, and only 0.4 to 0.6 of the four highest measured constants, those of Nb₂O₅, SrTa₂O₆, LaLuO₃ and a bismuth borate.", "electronic_dielectric_constant": 2.51, "static_dielectric_constant": 5.61, "mean_born_charges_e": {"Al": 2.77, "N": -2.08, "O": -1.72, "Si": 3.15, "Zr": 4.08}}, "run_times": ["r²SCAN+rVV10 relaxation, perturbation theory with a field and Allen–Feldman sums in our DFT code (100 atoms): 393 s on 16 vCPUs (AMD EPYC)."]}